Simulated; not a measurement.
{"formula": "SrAuSi3", "space_group": "I4mm", "property": "phonon-limited electrical resistivity", "method": {"name": "Harmonic phonons and their coupling to the electrons by linear response in PBEsol, with spin–orbit coupling, and then the Boltzmann equation, whose result our own script scales to the converged plasma energy", "program": "dft", "known_error": "In our tests on 16 heavy metals it gave 0.6 to 1.3 times the measured resistivities, and typically 0.85 times."}, "notes": ["The mesh of phonons stands for a supercell 12 Å wide. The electrons' smearing of 0.4 eV, with which the phonons were calculated, can hide a weak charge-density wave. For the sums over the Fermi surface, the phonons and their coupling were interpolated onto a much denser mesh.", "The resistivity that is given without an axis is the inverse of the conductivity's mean over directions, the mean free path is a mean too, and the plasma energy a root mean square.", "In our tests on 19 superconductors, which were without spin–orbit coupling, λ in PBEsol missed the value inferred from experiment by a factor of 1.4 on average.", "It's in PBEsol since we don't run r²SCAN's linear response with spin–orbit coupling."], "caution": "Some of these results are doubtful; see the notes after them.", "values": {"resistivity_300K_microohm_cm": 20, "resistivity_by_axis_300K_microohm_cm": {"a": 15, "c": 57}, "resistivity_rise_300K_percent_per_K": 0.38, "resistivity_77K_microohm_cm": 2.6, "resistivity_of_8nm_wire_along_best_of_three_axes_300K_microohm_cm": 26, "current_weighted_mean_free_path_300K_nm": 9.8, "drude_lifetime_300K_fs": 10, "electronic_thermal_conductivity_by_wiedemann_franz_300K_W_per_m_K": 37, "plasma_energy_eV": 4.9, "plasma_energy_by_axis_eV": {"a": 5.8, "c": 2.7}, "root_mean_square_fermi_speed_1e6_m_per_s": 0.83, "states_of_both_spins_at_fermi_level_per_eV_per_atom": 0.26, "electron_phonon_coupling_lambda": 0.43, "transport_electron_phonon_coupling": 0.46, "phonon_energy_below_which_half_of_the_transport_coupling_lies_meV": 18, "phonon_energy_below_which_half_of_the_resistivity_at_77K_lies_meV": 14}, "structure": {"cell": {"a": 4.42, "c": 9.936}, "sites": [["Sr", "2a", 0, 0, 0], ["Au", "2a", 0, 0, 0.3656], ["Si", "2a", 0, 0, 0.6195], ["Si", "4b", 0, 0.5, 0.2431]], "relaxed_in": "r²SCAN", "starting_structure": "a calculated one from the Materials Project"}, "ground_state": {"method": "r²SCAN", "program": "dft", "energy_above_hull_meV_per_atom": 77, "magnetic_order": "none"}, "notes_on_the_results": {"notes": ["The values aren't for the structure given, but for the one to which it relaxes again in PBEsol without spin–orbit coupling, where its volume is 2.1% smaller.", "In μΩ cm, the resistivity is 1207 times the transport coupling, λ_tr, over the square of the plasma energy in eV, times 0.93 for how fully 300 K excites the phonons, and times 0.95 for the rest: the current favours the states that scatter least, and the bands change within kT of the Fermi level. The rise with temperature and the value at 77 K are by Ziman's formula, which at 77 K lay 10 to 80% above the full Boltzmann equation in our tests.", "The wire is a square one along a, the best of three directions at right angles, whose walls scatter every electron diffusely. Wires in other directions may differ: in our two tests on cubic metals, they gave up to 7% more in NiAl, and about twice as much in ReO₃.", "The mean free path isn't scaled to the converged plasma energy, and its convergence with the mesh for the Fermi surface wasn't checked. With an eighth of the points on the mesh for the Fermi surface, the resistivity comes out 2% lower, and the wire's differs by 1%. The full mesh's density of states is within 3% of the converged one. The phonons' own mesh wasn't refined. At q = (0.5, 0, 0.5) in the reciprocal axes of the cell that is given, where a distortion would double the primitive cell, the phonons are merely interpolated, so an instability there could be missed."]}, "run_times": {"this_property": ["PBEsol single point, 2 runs (5 atoms): 3 s (5×5×5 k-mesh) and 6 s (972 k-points) on 4 vCPUs (AMD EPYC 9R45).", "PBEsol relaxation (5 atoms, 400 k-points, 6 steps): 7 s on 4 vCPUs (Intel Xeon 6975P-C).", "PBEsol+SOC DFPT electron–phonon coupling with its ground state, Boltzmann resistivity and Eliashberg equations (5 atoms, 432 k-points, 16-point q-mesh, 8,192-point fine k- and q-mesh): 67 min on 60 vCPUs (Intel Xeon).", "Together these used 67 vCPU-hours."]}}